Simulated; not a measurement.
{"title": "Selective deposition: Mo(CO)₆ [hexacarbonylmolybdenum] on a layer of the inhibitor SiPh(OMe)₃ [trimethoxy(phenyl)silane] on amorphous SiO₂ with 4.1 OH per nm²", "layer": {"each_molecule_binds_by": "SiPh(OMe)₃ + H* → SiC₈H₁₁O₂* + CH₄O", "molecules_in_the_full_cell": 3, "molecules_per_nm2": 2.1, "note": "The layer is taken as given here, whether or not it would form and last at a process's temperature."}, "notation": "A star marks what is bound to the surface, and an inhibitor's group is written as its formula in square brackets.", "series": [{"series": "Selective deposition: Mo(CO)₆ [hexacarbonylmolybdenum] on a layer of SiPh(OMe)₃ [trimethoxy(phenyl)silane] on each surface", "what_changes": "the surface"}, {"series": "Selective deposition: each precursor on a layer of SiPh(OMe)₃ [trimethoxy(phenyl)silane] on amorphous SiO₂ with 4.1 OH per nm²", "what_changes": "the precursor"}, {"series": "Selective deposition: Mo(CO)₆ [hexacarbonylmolybdenum] on a layer of each inhibitor on amorphous SiO₂ with 4.1 OH per nm²", "what_changes": "the inhibitor"}], "method": {"slab": "The slab was cut from a glass that the learned potential PET-MAD-S 1.6 quenched from the melt, and that r²SCAN+rVV10 relaxed to zero stress. Its lower part is held, and the cut bonds there are capped with H or OH. That potential chose which silanols to condense, and annealed the top, and r²SCAN+rVV10 then chose among several forms. Learned potentials proposed the layer's packing. For this record DFT relaxed all but the 34 held atoms of the slab's 164 (Si₃₂C₂₄H₄₂O₆₆), in a periodic cell of 12.05 by 12.04 Å at 91° (1.45 nm²) that is 30 Å high. Those atoms and that height are the full layer's.", "dft": "Plane-wave PAW DFT, with a cutoff of 540 eV (around which the plane waves fade out), the Γ point alone, Gaussian smearing of 0.01 eV and a dipole correction. Each gas is one molecule in a box, at the same cutoff. Structures were converged on r²SCAN+rVV10's own forces, to 0.05 eV/Å, or at worst 0.1, unless a doubt says otherwise, by our optimiser, in which a learned potential only chooses the next point. Each energy is then a single point with a search for lower electronic states, magnetic ones included. The values in HSE06-D3(BJ), optB88-vdW, rev-vdW-DF2 and ωB97M-V are such single points on r²SCAN+rVV10's structures, and not those methods' own minima or saddles.", "search": "The structures were proposed by the potential PET-MAD (PET-MAD-S 1.6, learned from r²SCAN without spin), with D3(BJ) added. For binding, the whole precursor was dropped on the layer from up to 32 starts, and the lowest were briefly annealed with the layer. A reaction's own start counts as bound too, unless the potential's way in to it has a hump that would hinder it. A lower start behind such a hump is noted, or listed as a reaction if it binds by over 1.8 eV. Each search's energies count from the lowest, in DFT, of a few forms of the layer alone, among them any lower one that it had itself made. These reactions were searched, unless a note says otherwise: the sort that is fastest on the clean face and up to two others, at the roomiest places that the layer leaves, and the likeliest of a few sorts of attack on the inhibitor. For each, the precursor was lowered into the layer from up to 32 starts, held with its bonds half made, and annealed. The lowest structures were climbed to saddles, or scanned along those bonds. Where the top was low, the precursor was also drawn back out by stages, to look for a higher point on its way in. DFT then converged the best path's top and its products, but didn't follow the path between them. A saddle has a negative curvature in DFT along the reacting bonds, and may have soft unstable motions besides. Where none was reached, the top is a structure that springs held, without the springs' energy, which can lie above or below the true saddle. Where the way in has a top too, the values are for the one whose free energy at 500 K is estimated to be higher, and each rate takes whichever is higher by its own method and temperature. A second learned potential also annealed some of the best structures, and its structure is used where DFT found that clearly lower. A lower pose or path, or another reaction altogether, may exist.", "states": "All of these are r²SCAN+rVV10's, unless a key names another method. An atom's number is its place in the cell, and a bonded neighbour is any atom within about 1.3 times the sum of the covalent radii, which at a saddle can be a mere contact. Energies count from the surface before the step, with any arriving gas far away. A slab's gap and edges are those of the whole thin slab at its k-points, surface states and underside included, so they aren't the material's own. The dipole is the whole cell's, and is positive where its positive end is on top. The room above a site is the mean distance to the inhibitors' nearest heavy atom from points 1.5, 3 and 4.5 Å above it, each counted up to 6 Å. Positions are those of the precursor and the atoms that hold it, with the vacuum along +z.", "rates": "Rates are by transition-state theory, from each named method's energies on r²SCAN+rVV10's structures, with a value for each temperature. The spread is the range of the methods' logarithms. rev-vdW-DF2 and optB88-vdW are close kin, so their agreement shows little. Gases are ideal, with their translation, rigid rotation, symmetry number and spin. Calculated vibrations are r²SCAN+rVV10's harmonic ones, of the whole molecule and of the surface's light atoms that it engages. A small imaginary one counts as real, and any under 50 cm⁻¹ is raised to that. Vibrations from the clean face are r²SCAN+rVV10's harmonic ones for the same sort of state without the inhibitor, so they leave out any entropy that crowding takes. Estimated vibrations come from a rule of ours, which turns a gas's rigid motions into soft vibrations and is fitted to calculated ones, so their prefactors are only typical ones. On 919 calculated states, most of them outside that fit, it misses the free energy's thermal part by 12% on average (about 13-fold in a rate at 280 °C), and by far more with bulky ligands, so it's shifted to match a like calculated state where there is one. For a bulky precursor that is bonded or reacting on an insulator's layer, that shift instead comes from fits of ours to how tightly its structure is held, made on about 4,000 calculated states. With each face left out in turn, they miss those states' thermal part by 5% on average (about threefold in a rate at 250 °C). They're less sure in the most crowded states, and at a top that is no saddle. Every site is taken to cover 0.2 nm², to match the calculated one, to ignore its neighbours and to trap each molecule that strikes it while it's empty. Desorption follows from that by detailed balance. “At once” marks a constant over kT/h, about 10¹³ s⁻¹, where this theory fails and no spread is given. A reaction's rate is how fast an unreacted site is converted for good, if that were its only reaction. A product can fall back until its by-product leaves, or until a further step uses it up, which is assumed to take a second. Only the time that a site spends unreacted is counted, so a rate can exceed that step's. The rate includes the wait for a molecule, so it can't exceed the collisions, and methods that all reach that limit may still differ on the barrier. Tunnelling, other conformers and a weakly bound molecule's free gliding are left out, so the spread isn't the whole error. These are single steps on an ideal face, and not rates of growth."}, "known_errors": ["This method's transition states missed our check against measurements: r²SCAN+rVV10 put 18 of 19, mostly of small molecules on silicon and metals, lower against the gas than experiments do, and was off by 0.38 eV on average (76% of their mean size, or 3.7 decades in a rate at 250 °C), and rev-vdW-DF2 by 0.30 eV (59%). A second check judged r²SCAN+rVV10's mean errors by pass marks that we fixed beforehand. Its measurements are mostly of small molecules, and its desorptions mostly of weakly bound ones, near 200 K. The 55 free-energy barriers to desorption from metals were 22% off, mostly too high, which passes, but is no better than guessing one value for all (rev-vdW-DF2 was 30% off, mostly too low, and misses). Without Au and Ag r²SCAN+rVV10's error is 32%, which would miss. The 31 on bare oxides and graphite were 18% off, which passes (rev-vdW-DF2 was 29% off, and misses). The 20 prefactors of desorption were 1.5 decades off, mostly too high, which only just passes, but is no better than guessing one value for all. The 16 free-energy barriers to a first reaction on metals were 26% off, mostly too low, which misses (rev-vdW-DF2 was 26% off, mostly too low, and misses). The 14 free-energy barriers to a layer's decomposition on metals were 51% off, mostly too high, which misses, and is no better than guessing one value for all (rev-vdW-DF2 was 50% off, and misses). The worst was four times too high, in a perfect layer that left its fragments no free site, and 3 more layers gave no value. The 10 chances that a precursor reacts at a collision were 4.2 decades off, too high in 8, which misses, and is no better than guessing one value for all (rev-vdW-DF2 was 4.0 decades off, too high in 8, and misses). About half of those references are our estimates from the dose that saturates a face, whereas the calculation is for its best site. The 12 chances that H₂ or CH₄ reacts at a collision with a metal were 1.6 decades off, too high in 12, which passes (rev-vdW-DF2 was 1.0 decades off, too high in 10, and passes). The 43 full layers' densities were 27% off, which misses. On metals the outcome was right for 42 of 43 molecules that react on heating, and 18 of 27 that leave whole, which misses. Another 5 of its slowest cases hadn't ended. No rate was checked for a precursor of Mo, Ru or Hf, on a native oxide, or for any precursor on a layer.", "The layer is one packing in a small periodic cell, on an ideal slab, and a missing molecule repeats in every cell. A real layer has a range of gaps, and boundaries and dirt, and can spread aside to make room. A co-reactant can also change it, as by hydrolysing a silane's remaining ligands. So these numbers don't say whether a real film grows. No barrier in a layer has been checked against a measurement.", "Forty cases on layers were searched again, from another seed and with twice the effort. In r²SCAN+rVV10, 76 bound states moved by 0.06 eV on average (5% of the binding), and three were lower by 0.2 to 0.9 eV. 126 reactions' tops moved by 0.15 eV (13% of their mean distance from the gas's level): 12 were lower by 0.2 to 1.3 eV, and 14 higher by 0.2 to 1.0. So the fastest rate at 250 °C moved over a hundredfold on 17 of 75 faces. Both searches share their potentials and their rules for sites, and can miss the same path.", "Outside the rates, energies are electronic ones, extrapolated to no smearing, with no zero-point, thermal or entropy terms and no spin–orbit coupling. They hold for this slab and coverage, and the slab's size wasn't varied for this case.", "These are calculated steps on ideal slabs, and no forecast of whether or where a film grows, even where the methods agree. A rule that we built on such steps called 22 of 50 published cases of selective deposition rightly (44%), where always saying “no selectivity” gets 25.", "The SiO₂ slab isn't in its lowest form. The values here count from the slab as it was prepared, unless they say otherwise."], "doubts": ["This is one patch of 1.5 nm² of one glass, whose sites differ from each other and from other patches'. It has strained small rings, and hollows about 5 Å deep."], "on_the_full_layer": {"the_layer_alone": {"room_above_the_roomiest_site_Å": 2.7, "gap_eV": {"r²SCAN+rVV10": 4.88, "HSE06-D3(BJ)": 5.66}, "band_edges_from_the_vacuum_eV": {"r²SCAN+rVV10": {"highest_filled": -6.25, "lowest_empty": -1.37}, "HSE06-D3(BJ)": {"highest_filled": -6.68, "lowest_empty": -1.02}}, "dipole_e_Å": 0.13}, "binding": {"value": {"quantity": "adsorption energy of the whole precursor, which is negative where it binds", "eV": {"r²SCAN+rVV10": -0.63, "HSE06-D3(BJ)": -0.69, "optB88-vdW": -0.81, "rev-vdW-DF2": -0.53, "ωB97M-V": -0.66}, "agreement": "The slab's 5 methods with dispersion agree on the sign, and span 0.28 eV, or 44% of r²SCAN+rVV10's value."}, "held_by": "no bond or hydrogen bond, going by distances", "shortest_distances_Å": {"its C to an inhibitor's H": 2.74}, "height_of_its_Mo_above_the_undisturbed_layer's_highest_heavy_atom_Å": 0.5, "bader_charge_of_the_bound_molecule_e": -0.02}, "reactions": [{"sort": "loss of its CO to the gas", "equation": "Mo(CO)₆ → Mo(CO)₅* + CO"}, {"sort": "an attack at a lone pair of the inhibitor's O", "equation": "[C₈H₁₁O₂Si]* + Mo(CO)₆ → [C₈H₁₁O₂Si]Mo(CO)₅* + CO", "outcome": "DFT converged a saddle, which in the learned potential leads from the whole precursor to the products. On the way in between the inhibitors, the potential found no hump that lay above both its own top of the reaction and a level 1.1 eV under the gas.", "values": [{"quantity": "energy of the saddle, from the layer and the gas apart", "eV": {"r²SCAN+rVV10": 0.63, "HSE06-D3(BJ)": 0.64, "optB88-vdW": 0.41, "rev-vdW-DF2": 0.76, "ωB97M-V": 0.52}, "agreement": "The slab's 5 methods with dispersion agree on the sign, and span 0.35 eV, or 56% of r²SCAN+rVV10's value."}, {"quantity": "barrier, from the bound precursor to the saddle", "eV": {"r²SCAN+rVV10": 1.26, "HSE06-D3(BJ)": 1.32, "optB88-vdW": 1.23, "rev-vdW-DF2": 1.29, "ωB97M-V": 1.18}, "agreement": "The slab's 5 methods with dispersion span 0.14 eV, or 11% of r²SCAN+rVV10's value."}, {"quantity": "reaction energy with all the products on the surface, from the layer and the gas apart", "eV": {"r²SCAN+rVV10": 0.15, "HSE06-D3(BJ)": 0.21, "optB88-vdW": -0.04, "rev-vdW-DF2": 0.36, "ωB97M-V": -0.04}, "agreement": "The slab's 5 methods with dispersion disagree on the sign, and span 0.40 eV, or 267% of r²SCAN+rVV10's value."}, {"quantity": "reaction energy with its last product in the gas, from the layer and the gas apart", "eV": {"r²SCAN+rVV10": 0.4, "HSE06-D3(BJ)": 0.44, "optB88-vdW": 0.27, "rev-vdW-DF2": 0.56, "ωB97M-V": 0.21}, "agreement": "The slab's 5 methods with dispersion agree on the sign, and span 0.35 eV, or 88% of r²SCAN+rVV10's value."}], "states": [{"state": "the reaction's top", "energy_eV": 0.63, "lengths_Å": {"Mo165–O161": 2.92, "Mo165–C166": 2.85}, "height_of_its_Mo_above_the_undisturbed_layer's_highest_heavy_atom_Å": 0.2, "bonded_neighbours_Å": {"O161": "C160 1.44, Si143 1.64", "Mo165": "C176 1.93, C174 2.04, C172 2.05, C170 2.05, C168 2.06", "C166": "O167 1.13"}, "bader_charges_e": {"O161": -1.41, "Mo165": 1.44, "C166": 1.16}, "gap_eV": {"r²SCAN+rVV10": 2.58, "HSE06-D3(BJ)": 3.32}, "dipole_e_Å": -0.35}, {"state": "the products on the surface", "energy_eV": 0.15, "lengths_Å": {"Mo165–O161": 2.4, "Mo165–C166": 3.97}, "height_of_its_Mo_above_the_undisturbed_layer's_highest_heavy_atom_Å": -0.3, "bonded_neighbours_Å": {"O161": "C160 1.45, Si143 1.67, Mo165 2.40", "Mo165": "C176 1.95, C172 2.04, C174 2.04, C168 2.05, C170 2.05, O161 2.40", "C166": "O167 1.13"}, "bader_charges_e": {"O161": -1.4, "Mo165": 1.45, "C166": 1.21}, "gap_eV": {"r²SCAN+rVV10": 2.85, "HSE06-D3(BJ)": 3.57}, "dipole_e_Å": -0.44}, {"state": "the surface without what leaves", "energy_eV": 0.4, "lengths_Å": {"Mo165–O161": 2.38}, "height_of_its_Mo_above_the_undisturbed_layer's_highest_heavy_atom_Å": -0.4, "bonded_neighbours_Å": {"O161": "C160 1.45, Si143 1.66, Mo165 2.38", "Mo165": "C176 1.95, C174 2.04, C170 2.04, C172 2.04, C168 2.05, O161 2.38"}, "bader_charges_e": {"O161": -1.4, "Mo165": 1.46}, "gap_eV": {"r²SCAN+rVV10": 2.88, "HSE06-D3(BJ)": 3.59}, "dipole_e_Å": -0.43}], "positions_Å": {"the reaction's top": "Si143 10.45 -0.16 17.19; C160 12.82 -1.34 17.23; O161 11.80 -0.65 17.98; Mo165 12.18 -1.01 20.86; C166 13.45 1.01 19.29; O167 14.45 1.30 18.84; C168 10.13 -0.94 21.05; O169 9.01 -1.03 21.27; C170 12.30 0.72 21.95; O171 12.32 1.65 22.62; C172 11.85 -2.80 19.93; O173 11.56 -3.84 19.53; C174 14.19 -1.33 20.85; O175 15.31 -1.58 20.92; C176 12.18 -1.98 22.52; O177 12.20 -2.56 23.52"}}], "rates": {"celsius": [150, 250, 350], "gas_pressure_Pa": 10, "log10_collisions_with_a_site_per_second": [4.2, 4.2, 4.1], "the_whole_molecule": {"vibrations": "estimated", "entropy_of_adsorption_J_per_mol_K_at_250_C_and_1_bar": -162, "desorption": {"log10_prefactor_per_second_at_250_C": 16.4, "arrhenius_activation_energy_eV_at_250_C": {"r²SCAN+rVV10": 0.52, "rev-vdW-DF2": 0.42, "optB88-vdW": 0.7, "HSE06-D3(BJ)": 0.57, "ωB97M-V": 0.54}, "log10_rate_constant_per_second": {"r²SCAN+rVV10": [10.2, 11.4, 12.2], "rev-vdW-DF2": [11.4, 12.4, 13.0], "optB88-vdW": [8.0, 9.7, 10.7], "HSE06-D3(BJ)": [9.5, 10.9, 11.8], "ωB97M-V": [9.9, 11.2, 12.0], "spread": [3.4, 2.7, 2.3]}}, "log10_share_of_sites_taken_if_it_did_not_react": {"r²SCAN+rVV10": [-6.1, -7.3, -8.1], "rev-vdW-DF2": [-7.2, -8.3, -8.9], "optB88-vdW": [-3.9, -5.5, -6.6], "HSE06-D3(BJ)": [-5.4, -6.7, -7.6], "ωB97M-V": [-5.7, -7.0, -7.9], "spread": [3.3, 2.8, 2.3]}}, "reactions": [{"equation": "Mo(CO)₆ → Mo(CO)₅* + CO"}, {"equation": "[C₈H₁₁O₂Si]* + Mo(CO)₆ → [C₈H₁₁O₂Si]Mo(CO)₅* + CO, where the inhibitor's group is in square brackets", "vibrations": "calculated and estimated", "over_its_transition_state_from_the_bound_molecule": {"log10_prefactor_per_second_at_250_C": 13.1, "arrhenius_activation_energy_eV_at_250_C": {"r²SCAN+rVV10": 1.24, "rev-vdW-DF2": 1.27, "optB88-vdW": 1.21, "HSE06-D3(BJ)": 1.31, "ωB97M-V": 1.16}, "log10_rate_constant_per_second": {"r²SCAN+rVV10": [-1.7, 1.1, 3.0], "rev-vdW-DF2": [-2.1, 0.8, 2.8], "optB88-vdW": [-1.4, 1.4, 3.3], "HSE06-D3(BJ)": [-2.5, 0.5, 2.5], "ωB97M-V": [-0.8, 1.9, 3.7], "spread": [1.7, 1.4, 1.2]}}, "log10_reverse_rate_constant_per_second": {"r²SCAN+rVV10": [7.5, 8.5, 9.3], "rev-vdW-DF2": [8.4, 9.3, 9.9], "optB88-vdW": [7.8, 8.8, 9.5], "HSE06-D3(BJ)": [8.0, 9.0, 9.6], "ωB97M-V": [6.5, 7.7, 8.6], "spread": [1.9, 1.6, 1.3]}, "desorption_of_its_by_product": {"log10_rate_constant_per_second": {"r²SCAN+rVV10": ["at once", "at once", "at once"], "rev-vdW-DF2": ["at once", "at once", "at once"], "optB88-vdW": [12.4, 12.9, "at once"], "HSE06-D3(BJ)": ["at once", "at once", "at once"], "ωB97M-V": ["at once", "at once", "at once"]}}, "log10_chance_that_a_colliding_molecule_reacts_before_it_leaves": {"r²SCAN+rVV10": [-12.0, -10.4, -9.2], "rev-vdW-DF2": [-13.5, -11.6, -10.2], "optB88-vdW": [-9.4, -8.3, -7.5], "HSE06-D3(BJ)": [-12.1, -10.4, -9.3], "ωB97M-V": [-10.7, -9.3, -8.4], "spread": [4.1, 3.3, 2.7]}, "log10_rate_per_site_per_second_if_it_were_the_only_reaction": {"r²SCAN+rVV10": [-7.8, -6.2, -5.1], "rev-vdW-DF2": [-9.3, -7.4, -6.1], "optB88-vdW": [-5.2, -4.1, -3.4], "HSE06-D3(BJ)": [-7.9, -6.3, -5.2], "ωB97M-V": [-6.5, -5.2, -4.2], "spread": [4.1, 3.3, 2.7]}}]}}, "on_the_layer_with_one_molecule_missing": {"the_layer_alone": {"room_above_the_roomiest_site_Å": 4.5, "gap_eV": {"r²SCAN+rVV10": 4.47, "HSE06-D3(BJ)": 5.21}, "band_edges_from_the_vacuum_eV": {"r²SCAN+rVV10": {"highest_filled": -6.07, "lowest_empty": -1.6}, "HSE06-D3(BJ)": {"highest_filled": -6.48, "lowest_empty": -1.27}}, "dipole_e_Å": 0.29}, "binding": {"value": {"quantity": "adsorption energy of the whole precursor, which is negative where it binds", "eV": {"r²SCAN+rVV10": -0.74, "HSE06-D3(BJ)": -0.89, "optB88-vdW": -0.96, "rev-vdW-DF2": -0.66, "ωB97M-V": -0.76}, "agreement": "The slab's 5 methods with dispersion agree on the sign, and span 0.30 eV, or 41% of r²SCAN+rVV10's value."}, "held_by": "no bond or hydrogen bond, going by distances", "shortest_distances_Å": {"its O to the face's O": 2.86}, "height_of_its_Mo_above_the_undisturbed_layer's_highest_heavy_atom_Å": -1.4, "bader_charge_of_the_bound_molecule_e": -0.03, "notes_on_the_results": {"doubts": ["The search met a form of the layer that lies 0.41 eV below the one that it was given, and its energies count from that."]}}, "reactions": [{"sort": "loss of its CO to the gas", "equation": "Mo(CO)₆ → Mo(CO)₅* + CO", "outcome": "DFT converged a saddle, which in the learned potential leads from the whole precursor to the products. On the way in between the inhibitors, the potential found no hump that lay above both its own top of the reaction and a level 1.1 eV under the gas.", "values": [{"quantity": "energy of the saddle, from the layer and the gas apart", "eV": {"r²SCAN+rVV10": 0.53, "HSE06-D3(BJ)": 0.44, "optB88-vdW": 0.28, "rev-vdW-DF2": 0.66, "ωB97M-V": 0.49}, "agreement": "The slab's 5 methods with dispersion agree on the sign, and span 0.38 eV, or 72% of r²SCAN+rVV10's value."}, {"quantity": "barrier, from the bound precursor to the saddle", "eV": {"r²SCAN+rVV10": 1.26, "HSE06-D3(BJ)": 1.33, "optB88-vdW": 1.24, "rev-vdW-DF2": 1.32, "ωB97M-V": 1.25}, "agreement": "The slab's 5 methods with dispersion span 0.09 eV, or 7% of r²SCAN+rVV10's value."}, {"quantity": "that top less the same reaction's on the clean face, each from its own reactants apart, in its own cell and at its own best site, which needn't be the same one", "eV": {"r²SCAN+rVV10": 0.15, "HSE06-D3(BJ)": 0.19, "optB88-vdW": 0.14, "rev-vdW-DF2": 0.14, "ωB97M-V": 0.27}, "agreement": "The slab's 5 methods with dispersion agree on the sign, and span 0.13 eV, or 87% of r²SCAN+rVV10's value."}, {"quantity": "reaction energy with all the products on the surface, from the layer and the gas apart", "eV": {"r²SCAN+rVV10": 0.15, "HSE06-D3(BJ)": -0.02, "optB88-vdW": -0.1, "rev-vdW-DF2": 0.27, "ωB97M-V": -0.01}, "agreement": "The slab's 5 methods with dispersion disagree on the sign, and span 0.37 eV, or 247% of r²SCAN+rVV10's value."}, {"quantity": "reaction energy with its last product in the gas, from the layer and the gas apart", "eV": {"r²SCAN+rVV10": 0.27, "HSE06-D3(BJ)": 0.13, "optB88-vdW": 0.07, "rev-vdW-DF2": 0.38, "ωB97M-V": 0.12}, "agreement": "The slab's 5 methods with dispersion agree on the sign, and span 0.31 eV, or 115% of r²SCAN+rVV10's value."}], "states": [{"state": "the reaction's top", "energy_eV": 0.53, "lengths_Å": {"Mo144–O92": 2.7, "Mo144–C145": 2.76}, "height_of_its_Mo_above_the_undisturbed_layer's_highest_heavy_atom_Å": -2.5, "bonded_neighbours_Å": {"O92": "H93 0.99, Si71 1.62", "Mo144": "C155 1.93, C151 2.03, C153 2.03, C149 2.06, C147 2.07", "C145": "O146 1.13"}, "bader_charges_e": {"O92": -1.5, "Mo144": 1.47, "C145": 1.12}, "gap_eV": {"r²SCAN+rVV10": 2.66, "HSE06-D3(BJ)": 3.38}, "dipole_e_Å": -0.32}, {"state": "the products on the surface", "energy_eV": 0.15, "lengths_Å": {"Mo144–O92": 2.34, "Mo144–C145": 4.94}, "height_of_its_Mo_above_the_undisturbed_layer's_highest_heavy_atom_Å": -2.8, "bonded_neighbours_Å": {"O92": "H93 1.00, Si71 1.63, Mo144 2.34", "Mo144": "C155 1.94, C151 2.04, C153 2.04, C149 2.04, C147 2.05, O92 2.34", "C145": "O146 1.13"}, "bader_charges_e": {"O92": -1.5, "Mo144": 1.46, "C145": 1.21}, "gap_eV": {"r²SCAN+rVV10": 2.94, "HSE06-D3(BJ)": 3.68}, "dipole_e_Å": -0.42}, {"state": "the surface without what leaves", "energy_eV": 0.27, "lengths_Å": {"Mo144–O92": 2.35}, "height_of_its_Mo_above_the_undisturbed_layer's_highest_heavy_atom_Å": -2.8, "bonded_neighbours_Å": {"O92": "H93 1.00, Si71 1.63, Mo144 2.35", "Mo144": "C155 1.94, C151 2.04, C149 2.04, C153 2.04, C147 2.05, O92 2.35"}, "bader_charges_e": {"O92": -1.5, "Mo144": 1.46}, "gap_eV": {"r²SCAN+rVV10": 2.94, "HSE06-D3(BJ)": 3.68}, "dipole_e_Å": -0.41}], "positions_Å": {"the reaction's top": "Si71 10.34 0.63 14.44; O92 11.27 0.73 15.76; H93 11.76 1.57 15.92; Mo144 11.40 -0.75 18.02; C145 13.77 0.33 17.11; O146 14.85 0.40 17.46; C147 9.76 0.48 18.30; O148 8.81 1.05 18.57; C149 10.24 -1.97 16.84; O150 9.54 -2.74 16.37; C151 12.36 0.20 19.54; O152 12.84 0.63 20.50; C153 12.91 -2.11 17.92; O154 13.74 -2.90 17.96; C155 10.72 -1.84 19.46; O156 10.31 -2.50 20.32"}, "notes_on_the_results": {"doubts": ["The search met a form of the layer that lies 0.41 eV below the one that it was given, and its energies count from that."]}}, {"sort": "an attack at a lone pair of the inhibitor's O", "equation": "[C₈H₁₁O₂Si]* + Mo(CO)₆ → [C₈H₁₁O₂Si]Mo(CO)₅* + CO", "outcome": "DFT converged a saddle, which in the learned potential leads from the whole precursor to the products. On the way in between the inhibitors, the potential found no hump that lay above both its own top of the reaction and a level 1.1 eV under the gas.", "values": [{"quantity": "energy of the saddle, from the layer and the gas apart", "eV": {"r²SCAN+rVV10": 0.91, "HSE06-D3(BJ)": 0.94, "optB88-vdW": 0.72, "rev-vdW-DF2": 1.04, "ωB97M-V": 0.81}, "agreement": "The slab's 5 methods with dispersion agree on the sign, and span 0.32 eV, or 35% of r²SCAN+rVV10's value."}, {"quantity": "barrier, from the bound precursor to the saddle", "eV": {"r²SCAN+rVV10": 1.64, "HSE06-D3(BJ)": 1.83, "optB88-vdW": 1.68, "rev-vdW-DF2": 1.7, "ωB97M-V": 1.57}, "agreement": "The slab's 5 methods with dispersion span 0.26 eV, or 16% of r²SCAN+rVV10's value."}, {"quantity": "reaction energy with all the products on the surface, from the layer and the gas apart", "eV": {"r²SCAN+rVV10": 0.41, "HSE06-D3(BJ)": 0.37, "optB88-vdW": 0.19, "rev-vdW-DF2": 0.54, "ωB97M-V": 0.22}, "agreement": "The slab's 5 methods with dispersion agree on the sign, and span 0.35 eV, or 85% of r²SCAN+rVV10's value."}, {"quantity": "reaction energy with its last product in the gas, from the layer and the gas apart", "eV": {"r²SCAN+rVV10": 0.59, "HSE06-D3(BJ)": 0.58, "optB88-vdW": 0.45, "rev-vdW-DF2": 0.71, "ωB97M-V": 0.41}, "agreement": "The slab's 5 methods with dispersion agree on the sign, and span 0.30 eV, or 51% of r²SCAN+rVV10's value."}], "states": [{"state": "the reaction's top", "energy_eV": 0.91, "lengths_Å": {"Mo144–O118": 2.79, "Mo144–C145": 2.84}, "height_of_its_Mo_above_the_undisturbed_layer's_highest_heavy_atom_Å": -1.0, "bonded_neighbours_Å": {"O118": "C117 1.44, Si100 1.65", "Mo144": "C155 1.93, C153 2.03, C149 2.04, C151 2.05, C147 2.07", "C145": "O146 1.13"}, "bader_charges_e": {"O118": -1.41, "Mo144": 1.45, "C145": 1.16}, "gap_eV": {"r²SCAN+rVV10": 2.67, "HSE06-D3(BJ)": 3.39}, "dipole_e_Å": -0.73}, {"state": "the products on the surface", "energy_eV": 0.41, "lengths_Å": {"Mo144–O118": 2.34, "Mo144–C145": 8.31}, "height_of_its_Mo_above_the_undisturbed_layer's_highest_heavy_atom_Å": -1.0, "bonded_neighbours_Å": {"O118": "C117 1.45, Si100 1.67, Mo144 2.34", "Mo144": "C155 1.95, C149 2.03, C153 2.04, C151 2.04, C147 2.06, O118 2.34", "C145": "O146 1.13"}, "bader_charges_e": {"O118": -1.42, "Mo144": 1.46, "C145": 1.22}, "gap_eV": {"r²SCAN+rVV10": 2.89, "HSE06-D3(BJ)": 3.62}, "dipole_e_Å": -0.89}, {"state": "the surface without what leaves", "energy_eV": 0.59, "lengths_Å": {"Mo144–O118": 2.34}, "height_of_its_Mo_above_the_undisturbed_layer's_highest_heavy_atom_Å": -1.0, "bonded_neighbours_Å": {"O118": "C117 1.45, Si100 1.67, Mo144 2.34", "Mo144": "C155 1.95, C149 2.03, C153 2.04, C151 2.04, C147 2.06, O118 2.34"}, "bader_charges_e": {"O118": -1.42, "Mo144": 1.46}, "gap_eV": {"r²SCAN+rVV10": 2.89, "HSE06-D3(BJ)": 3.62}, "dipole_e_Å": -0.88}], "notes_on_the_results": {"doubts": ["The search met a form of the layer that lies 0.41 eV below the one that it was given, and its energies count from that."]}}], "rates": {"celsius": [150, 250, 350], "gas_pressure_Pa": 10, "log10_collisions_with_a_site_per_second": [4.2, 4.2, 4.1], "the_whole_molecule": {"vibrations": "estimated", "entropy_of_adsorption_J_per_mol_K_at_250_C_and_1_bar": -162, "desorption": {"log10_prefactor_per_second_at_250_C": 16.4, "arrhenius_activation_energy_eV_at_250_C": {"r²SCAN+rVV10": 0.62, "rev-vdW-DF2": 0.55, "optB88-vdW": 0.85, "HSE06-D3(BJ)": 0.78, "ωB97M-V": 0.65}, "log10_rate_constant_per_second": {"r²SCAN+rVV10": [9.0, 10.4, 11.4], "rev-vdW-DF2": [9.9, 11.2, 12.0], "optB88-vdW": [6.3, 8.2, 9.5], "HSE06-D3(BJ)": [7.2, 8.9, 10.1], "ωB97M-V": [8.7, 10.2, 11.2], "spread": [3.6, 3.0, 2.5]}}, "log10_share_of_sites_taken_if_it_did_not_react": {"r²SCAN+rVV10": [-4.8, -6.3, -7.3], "rev-vdW-DF2": [-5.7, -7.0, -7.9], "optB88-vdW": [-2.1, -4.1, -5.4], "HSE06-D3(BJ)": [-3.0, -4.8, -6.0], "ωB97M-V": [-4.5, -6.0, -7.0], "spread": [3.6, 2.9, 2.5]}}, "reactions": [{"equation": "Mo(CO)₆ → Mo(CO)₅* + CO", "vibrations": "calculated and estimated", "over_its_transition_state_from_the_bound_molecule": {"log10_prefactor_per_second_at_250_C": 12.2, "arrhenius_activation_energy_eV_at_250_C": {"r²SCAN+rVV10": 1.24, "rev-vdW-DF2": 1.3, "optB88-vdW": 1.22, "HSE06-D3(BJ)": 1.32, "ωB97M-V": 1.23}, "log10_rate_constant_per_second": {"r²SCAN+rVV10": [-2.6, 0.3, 2.2], "rev-vdW-DF2": [-3.2, -0.3, 1.7], "optB88-vdW": [-2.3, 0.5, 2.4], "HSE06-D3(BJ)": [-3.4, -0.4, 1.6], "ωB97M-V": [-2.4, 0.4, 2.3], "spread": [1.1, 0.9, 0.8]}}, "log10_reverse_rate_constant_per_second": {"r²SCAN+rVV10": [7.4, 8.2, 8.8], "rev-vdW-DF2": [7.3, 8.2, 8.7], "optB88-vdW": [7.4, 8.2, 8.8], "HSE06-D3(BJ)": [6.4, 7.4, 8.1], "ωB97M-V": [6.0, 7.1, 7.8], "spread": [1.4, 1.1, 1.0]}, "desorption_of_its_by_product": "at once", "log10_chance_that_a_colliding_molecule_reacts_before_it_leaves": {"r²SCAN+rVV10": [-11.6, -10.2, -9.2], "rev-vdW-DF2": [-13.1, -11.4, -10.2], "optB88-vdW": [-8.6, -7.8, -7.2], "HSE06-D3(BJ)": [-10.6, -9.4, -8.5], "ωB97M-V": [-11.1, -9.8, -8.9], "spread": [4.5, 3.6, 3.0]}, "log10_rate_per_site_per_second_if_it_were_the_only_reaction": {"r²SCAN+rVV10": [-7.4, -6.0, -5.1], "rev-vdW-DF2": [-8.9, -7.3, -6.1], "optB88-vdW": [-4.4, -3.6, -3.1], "HSE06-D3(BJ)": [-6.4, -5.2, -4.4], "ωB97M-V": [-6.9, -5.6, -4.8], "spread": [4.5, 3.7, 3.0]}}, {"equation": "[C₈H₁₁O₂Si]* + Mo(CO)₆ → [C₈H₁₁O₂Si]Mo(CO)₅* + CO, where the inhibitor's group is in square brackets", "vibrations": "estimated", "over_its_transition_state_from_the_bound_molecule": {"log10_prefactor_per_second_at_250_C": 12.3, "log10_rate_constant_per_second": {"r²SCAN+rVV10": [-7.0, -3.3, -0.8], "rev-vdW-DF2": [-7.7, -3.9, -1.3], "optB88-vdW": [-7.5, -3.7, -1.1], "HSE06-D3(BJ)": [-9.2, -5.1, -2.3], "ωB97M-V": [-6.1, -2.6, -0.2], "spread": [3.1, 2.5, 2.1]}}, "log10_rate_per_site_per_second_if_it_were_the_only_reaction": {"r²SCAN+rVV10": [-11.8, -9.6, -8.1], "rev-vdW-DF2": [-13.4, -10.9, -9.2], "optB88-vdW": [-9.5, -7.8, -6.5], "HSE06-D3(BJ)": [-12.2, -9.9, -8.3], "ωB97M-V": [-10.6, -8.6, -7.2], "spread": [3.9, 3.1, 2.7]}}]}}, "run_times": ["annealing of the layer with the learned potential PET-MAD and D3(BJ), 2 runs (143 to 164 atoms): 942 to 1,254 s each on 16 vCPUs (AMD EPYC).", "search for the precursor's poses on the layer with the learned potential PET-MAD and D3(BJ), 2 runs (156 to 177 atoms): 562 to 1,673 s each on 16 vCPUs (AMD EPYC, Intel Xeon).", "search for the precursor's reaction in the layer with the learned potential PET-MAD and D3(BJ), 4 runs (156 to 177 atoms): 2,142 to 4,742 s each on 16 vCPUs (AMD EPYC, Intel Xeon).", "r²SCAN+rVV10 relaxation of a molecule in the DFT code, with the learned potential PET-MAD choosing the steps, 2 runs (2 to 13 atoms): 14 to 85 s each on 8 vCPUs (AMD EPYC).", "r²SCAN+rVV10 single point of a molecule in the DFT code, with a search for lower electronic states, 2 runs (2 to 13 atoms): 18 to 46 s each on 8 vCPUs (AMD EPYC).", "r²SCAN+rVV10 relaxation, with the learned potential PET-MAD choosing the steps, 23 runs (143 to 177 atoms): 45 to 471 s each on 16 vCPUs (AMD EPYC, Intel Xeon).", "anneals by molecular dynamics, and relaxations with a learned potential, and not DFT, 6 runs (156 to 177 atoms): 121 to 249 s each on one shared H100.", "r²SCAN+rVV10 single point, with a search for lower electronic states, 16 runs (143 to 177 atoms): 90 to 401 s each on 16 vCPUs (AMD EPYC, Intel Xeon).", "r²SCAN+rVV10 search for a saddle in the DFT code, with the learned potential PET-MAD choosing the steps, 6 runs (156 to 177 atoms): 111 to 587 s each on 16 vCPUs (AMD EPYC, Intel Xeon).", "rev-vdW-DF2 single point, with a search for lower electronic states, 2 runs (143 to 164 atoms): 54 to 132 s each on 16 vCPUs (AMD EPYC, Intel Xeon).", "optB88-vdW single point, with a search for lower electronic states, 2 runs (143 to 164 atoms): 111 to 166 s each on 16 vCPUs (Intel Xeon).", "HSE06-D3(BJ) single point, with a search for lower electronic states, 2 runs (143 to 164 atoms): 252 to 294 s each on 16 vCPUs (AMD EPYC).", "ωB97M-V single point, with a search for lower electronic states, 2 runs (143 to 164 atoms): 866 to 1,415 s each on 16 vCPUs (Intel Xeon).", "rev-vdW-DF2 single point of a molecule in the DFT code, with a search for lower electronic states, 2 runs (2 to 13 atoms): 12 to 25 s each on 8 vCPUs (AMD EPYC).", "optB88-vdW single point of a molecule in the DFT code, with a search for lower electronic states, 2 runs (2 to 13 atoms): 10 to 25 s each on 8 vCPUs (AMD EPYC).", "HSE06-D3(BJ) single point of a molecule in the DFT code, with a search for lower electronic states (13 atoms): 9 s on one H200.", "ωB97M-V single point of a molecule in the DFT code, with a search for lower electronic states (13 atoms): 17 s on one H200.", "HSE06-D3(BJ) single point of a molecule in the DFT code, with a search for lower electronic states (2 atoms): 11 s on 8 vCPUs (AMD EPYC).", "ωB97M-V single point of a molecule in the DFT code, with a search for lower electronic states (2 atoms): 28 s on 8 vCPUs (AMD EPYC).", "rev-vdW-DF2 single points on 7 structures in the DFT code, with a search for lower electronic states, 2 runs (156 to 177 atoms): 307 to 495 s each on 16 vCPUs (AMD EPYC, Intel Xeon).", "optB88-vdW single points on 7 structures in the DFT code, with a search for lower electronic states, 2 runs (156 to 177 atoms): 571 to 893 s each on 16 vCPUs (Intel Xeon).", "HSE06-D3(BJ) single points on 7 structures in the DFT code, with a search for lower electronic states, 2 runs (156 to 177 atoms): 2,030 to 4,154 s each on 16 vCPUs (AMD EPYC, Intel Xeon).", "a run of the DFT code that needed more memory (177 atoms): 4,779 s on 16 vCPUs (AMD EPYC).", "ωB97M-V single points on 7 structures in the DFT code, with a search for lower electronic states (177 atoms): 3,407 s on 32 vCPUs (AMD EPYC).", "r²SCAN+rVV10 force constants by finite differences in the DFT code, 2 runs (156 to 177 atoms): 834 to 1,910 s each on 16 vCPUs (AMD EPYC, Intel Xeon).", "r²SCAN+rVV10 force constants by finite differences in the DFT code (13 atoms): 432 s on 8 vCPUs (AMD EPYC).", "ωB97M-V single points on 7 structures in the DFT code, with a search for lower electronic states (156 atoms): 32,805 s on 16 vCPUs (Intel Xeon)."]}